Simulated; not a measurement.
{"formula": "BaSb2Se4", "space_group": "Cc", "property": "electric field gradients and quadrupole couplings", "method": {"name": "r²SCAN+rVV10", "program": "dft", "known_error": "In our tests on 74 crystals, 83 quadrupole couplings of various elements lay typically 10% from the measured ones, and within 25% four times in five, though small ones can be far off."}, "notes": ["The gradients are for atoms at rest. Vzz is the tensor's principal value of largest size. A coupling is the size of eQVzz/h, for the isotope's tabulated quadrupole moment Q (Stone, IAEA, INDC(NDS)-0833, 2021). A site's number counts its element's sites in the structure's order.", "Spin–orbit coupling is left out, which can move the gradients at and beside Sb. In our tests it moved some heavy elements' by next to nothing, and Bi's in Bi₂Se₃ by over half.", "The remaining notes are on the crystal's structure and ground state.", "The gap in r²SCAN+rVV10 is typically 20 to 30% too narrow, by our tests."], "caution": "The crystal's structure or ground state is in some doubt; see the notes after the results.", "values": {"sites": {"Ba": {"Vzz_1e21_V_per_m2": -4.01, "asymmetry": 0.39, "isotope": "137Ba", "quadrupole_coupling_size_MHz": 22.9, "highest_NQR_line_MHz": 11.7}, "Sb1": {"Vzz_1e21_V_per_m2": -10.9, "asymmetry": 0.09, "Vzz_axis": "at 40° to its shortest bond (to Se)", "isotope": "121Sb", "quadrupole_coupling_size_MHz": 144, "highest_NQR_line_MHz": 43.0}, "Sb2": {"Vzz_1e21_V_per_m2": -18.8, "asymmetry": 0.37, "Vzz_axis": "at 42° to its shortest bond (to Se)", "isotope": "121Sb", "quadrupole_coupling_size_MHz": 247, "highest_NQR_line_MHz": 72.3}, "Se1": {"Vzz_1e21_V_per_m2": -24.3, "asymmetry": 0.29}, "Se2": {"Vzz_1e21_V_per_m2": 22.0, "asymmetry": 0.61}, "Se3": {"Vzz_1e21_V_per_m2": -33.6, "asymmetry": 0.27}, "Se4": {"Vzz_1e21_V_per_m2": 23.6, "asymmetry": 0.08}}}, "structure": {"cell": {"a": 9.149, "b": 14.2, "c": 7.637, "beta": 122.54}, "sites": [["Ba", "4a", 0, 0.1219, 0], ["Sb", "4a", -0.0184, 0.4739, 0.1887], ["Sb", "4a", 0.3086, 0.2501, 0.8432], ["Se", "4a", 0.0803, 0.2942, 0.3114], ["Se", "4a", 0.1497, 0.0911, 0.6759], ["Se", "4a", 0.2191, 0.4863, 0.0775], ["Se", "4a", 0.4159, 0.1871, 0.2125]], "relaxed_in": "r²SCAN+rVV10", "starting_structure": "a calculated one from the Alexandria database"}, "ground_state": {"method": "r²SCAN+rVV10", "program": "dft", "energy_above_hull_meV_per_atom": 80, "magnetic_order": "none"}, "notes_on_the_results": {"notes": ["By Löwdin's projections, Sb1's p orbital along the axis of Vzz holds 0.88 electrons, and the two across it 0.79 each on average; Sb2's p orbital along the axis of Vzz holds 0.95 electrons, and the two across it 0.77 each on average. These counts move charge from anions to cations, so they compare only between sites with like neighbours, and to about 0.03 electron. In our tests an imbalance of under 0.2 electron followed the gradient poorly.", "The remaining notes are on the crystal's structure and ground state.", "The crystal's relaxation moved far from the starting structure.", "The crystal lies 80 meV per atom above another structure of this formula, a measured one (COD 7222959) in space group P2_1/c."]}, "run_times": {"this_property": ["r²SCAN+rVV10 single point with electric field gradients (14 atoms, 96 k-points): 45 s on 16 vCPUs (Intel Xeon).", "r²SCAN+rVV10 single point (14 atoms, 96 k-points): 20 s on 16 vCPUs (AMD EPYC).", "Together these used 17 vCPU-minutes."]}}